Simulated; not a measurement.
{"material": "amorphous SiO₂/largely crystalline HfO₂ with an oxide layer of 75% Gd and 25% In", "family": "dipole layers between amorphous silica and largely crystalline hafnia", "design": {"dopant": "Gd", "codopant": "In", "share": 25}, "added_cations_1e14_per_cm2": {"Gd": 5.44, "In": 1.81}, "method": "Learned potentials made this structure. NEP89 quenched the two films, and PET-MAD relaxed them, and then, with every mass set to 25 u, melted the middle of the stack at 5000 K, held it at 3200 K for 4.5 ps, cooled it to 1400 K in 9 ps and then to 100 K, and relaxed it. r²SCAN in VASP at 420 eV (PAW, Γ point, dipole correction) then relaxed it for up to 12 steps, towards 0.12 eV/Å. Atoms tagged 0 stayed where the potentials put them, and those tagged 2 moved as one body. A threshold shift is the vacuum step of a blank, which is the same stack with a layer of HfO₂, less this stack's. The learned potential is poor for open 4f shells, so it melted Y in place of Gd, and only the DFT relaxation tells the two apart. There Gd is trivalent, with its 4f electrons held in the core, so their levels are left out of the gap. Our DFT code has no PAW file of Eu, Gd or Yb with 4f in the core, so VASP calculated these cells. The undoped ones are our DFT code's.", "check_against_measurements": {"summary": "This method missed its check against measured shifts twice. At first, against the stack with no layer, only three of La, Al, Y, Mg and Sc had the right sign, where four were asked. The blank was brought in after that, and Ti, Ta, Sr and three lanthanides were tried, the last with Y standing in for them in the melt. Differences between layers were then 0.32 V off (root mean square), where 0.25 was allowed and predicting no change gives 0.44. Against the blank, ten of the 11 shifts were too negative, and two of the three measured as positive weren't reproduced. The most negative shift was about twice the largest reported for it, and for the four new elements with negative measured shifts, differences were no better than predicting none. So the check supports a large change's direction, and not its size. Most measured doses are unknown, and two values are inferred from abstracts. The other elements, and the gap, thickness and energy, are unchecked.", "properties": {"threshold shift": {"bar": "missed, with differences between layers 0.32 V off, where 0.25 was allowed and predicting no change gives 0.44, and two of three measured positive shifts not reproduced", "least_change_taken_as_resolved": "0.75 V"}}}, "limits": "There is no silicon channel, gate metal or fixed charge, and the layer was put at the interface by hand. The potentials have no explicit long-range electrostatics. PET-MAD's energies favour large dipoles more than r²SCAN's do, so it probably exaggerates differences between layers. The slab's free faces can set its gap. The melt's height is fixed by an assumed volume for each oxide, which the added thickness mostly repeats.", "zero_of_the_shifts": "The blank only adds HfO₂ to HfO₂, which should shift nothing, yet its vacuum step lies 0.26 ± 0.05 V from that of the stack with no layer, for an unknown cause. So the zero of these shifts is unsure by about that much, and those from the blank were mostly more negative than the measured ones.", "cells": 127, "threshold_shift_V": {"mean": -0.324, "standard_error": 0.075}, "added_thickness_angstrom": {"mean": 2.597, "standard_error": 0.027}, "slab_gap_r2SCAN_plus_HSE06_opening_eV": {"mean": 4.587, "standard_error": 0.058}, "energy_per_cation_from_crystalline_oxide_eV": {"mean": -0.034, "standard_error": 0.032}, "single_cells_shifts_V": [-0.64, -0.22, 0.06, -1.29, -1.05, -0.91, 0.46, -0.8, -0.46, -1.35, -0.52, -1.45, -0.97, -0.2, 0.93, 0.34, -1.68, -0.28, 0.31, -1.42, -1.11, 0.07, -0.76, -0.11, 0.39, 0.57, 0.49, -0.39, 0.28, -0.04, 0.86, -0.52, -0.99, -0.83, 0.21, -0.61, -0.61, 0.77, -1.04, -1.45, -0.32, -0.01, -1.72, -1.4, -0.99, 0.34, -0.32, 1.2, -0.2, -0.78, 0.72, -0.86, -0.76, 1.22, -0.5, -0.72, -0.08, -0.18, 0.94, -0.34, -1.11, -1.28, -1.03, 0.07, -0.46, 0.22, 0.39, -0.12, -0.56, 0.77, -1.41, 1.22, 1.48, -0.22, -0.46, -0.62, -1.27, -1.48, -1.82, -0.13, -0.51, 2.5, 0.42, -1.12, -1.11, -1.42, 0.74, -1.03, -0.01, -0.15, -0.36, 1.4, -0.42, 0.88, -0.99, -1.42, -0.77, -0.58, -0.29, -2.21, 0.28, 0.94, 0.07, 0.29, 0.33, 1.67, -0.54, -0.38, -0.92, -0.23, -0.54, -1.1, -1.59, 1.06, -0.6, -1.36, -1.72, -0.17, -0.06, 0.44, -0.31, 0.93, -0.16, -0.01, -1.26, -0.61, -0.59], "report": "Means over 127 cells, each ± its standard error. Learned potentials melted, quenched and relaxed them, and r²SCAN relaxed their middles further.\nLeft out: 1 because the gap was under 0.2 eV.\nThreshold shift from the blank: −0.32 ± 0.07 V. Single cells scatter by 0.84 V, with quartiles of −0.98, −0.38 and +0.25 V.\nThat is a dipole of −0.12 ± 0.03 D for each added cation, counted positive where the hafnia's side is positive.\nFrom the stack with no layer, the shift would be −0.06 ± 0.07 V. The check against measurements didn't settle which zero is better.\nFormal ionic charges on the same atoms, with no electronic screening, would give −0.05 ± 0.32 V from the blank.\nMeasured with Gd alone, in other stacks: about −0.35 V from a cap of unknown dose, though +0.11 V without the gate's silicon overlayer (Caraveo-Frescas et al., Applied Physics Letters, 2012).\nNo measured shift was compared for In.\nGd: effective coordination number 5.3, with Gd–O bonds of 2.29 Å. Of its oxygens, 45% also bind Si and 58% Hf. Its depths have a standard deviation of 1.9 Å.\nIn: effective coordination number 4.6, with In–O bonds of 2.13 Å. Of its oxygens, 41% also bind Si and 55% Hf. Its depths have a standard deviation of 1.9 Å.\nAgainst the stack with no layer, Si–O–Si bridges change by −2.6 ± 0.2 a cell, and oxygens on just one Si by +5.3 ± 0.4. Against the blank, whose HfO₂ itself opens about two bridges, they change by −0.6 ± 0.2 and +1.2 ± 0.4.\nThickness added to the stack with no layer: +2.60 ± 0.03 Å. The melt was held 2.70 Å taller, by an assumed 37.2 Å³ for each added cation with its oxygen, so this thickness mostly repeats an input.\nGap of the whole slab: 4.59 ± 0.06 eV, against 5.09 in the blank. It is r²SCAN's mean of 3.51 eV, plus the 1.07 eV that HSE06 adds in 4 of the cells.\nIn r²SCAN the highest filled state lies 93% on O, with 30% in the two unmelted outer layers. In r²SCAN the lowest empty state lies 35% on O, 33% on In, 22% on Hf, 9% on Gd, with 14% in the two unmelted outer layers. A state's shares are of its weight inside VASP's PAW spheres, and another division would give other shares.\nEnergy to take in a cation from Gd₂O₃ (space group 206, relaxed in r²SCAN in VASP) and In₂O₃ (space group 206, relaxed in r²SCAN in VASP): −0.03 ± 0.03 eV. It includes what the fast quench leaves in the glass.\nThe learned potential is poor for open 4f shells, so it melted Y in place of Gd, and only the DFT relaxation tells the two apart. The undoped ones are our DFT code's.\nr²SCAN's root mean square force on the melted atoms was 0.29 eV/Å before it relaxed them. The largest force left in a cell has a median of 0.17 eV/Å, and is at most 2.11.", "run_times": ["melt and quench of 2 cells with the learned potential PET-MAD, 64 runs (164 atoms): 2,525 to 8,018 s each on 4 vCPUs (AMD EPYC, Intel Xeon).", "r²SCAN relaxation in VASP, 128 runs (164 atoms): 1,011 to 12,956 s each on 16 vCPUs (AMD EPYC, Intel Xeon).", "HSE06 single point in VASP, 4 runs (164 atoms): 1,352 to 2,880 s each on 16 vCPUs (AMD EPYC)."]}